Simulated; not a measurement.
{"formula": "Sn2Si2O7", "space_group": "P-1", "property": "electric field gradients and quadrupole couplings", "method": {"name": "r²SCAN", "program": "dft", "known_error": "In our tests on 74 crystals, 83 quadrupole couplings of various elements lay typically 10% from the measured ones, and within 25% four times in five, though small ones can be far off."}, "notes": ["The gradients are for atoms at rest. Vzz is the tensor's principal value of largest size. A coupling is the size of eQVzz/h, for the isotope's tabulated quadrupole moment Q (Stone, IAEA, INDC(NDS)-0833, 2021). A site's number counts its element's sites in the structure's order.", "Spin–orbit coupling is left out, which can move the gradients at and beside Sn. In our tests it moved some heavy elements' by next to nothing, and Bi's in Bi₂Se₃ by over half.", "The remaining notes are on the crystal's structure and ground state.", "The gap in r²SCAN is typically 20 to 30% too narrow, by our tests."], "caution": "Some of these results are doubtful; see the notes after them.", "values": {"sites": {"Sn1": {"Vzz_1e21_V_per_m2": -8.2, "asymmetry": 0.38}, "Sn2": {"Vzz_1e21_V_per_m2": -10.2, "asymmetry": 0.86}, "Sn3": {"Vzz_1e21_V_per_m2": -12.4, "asymmetry": 0.02}, "Sn4": {"Vzz_1e21_V_per_m2": 6.93, "asymmetry": 0.46}, "Si1": {"Vzz_1e21_V_per_m2": 4.87, "asymmetry": 0.54}, "Si2": {"Vzz_1e21_V_per_m2": -2.19, "asymmetry": 0.72}, "Si3": {"Vzz_1e21_V_per_m2": 1.76, "asymmetry": 0.47}, "Si4": {"Vzz_1e21_V_per_m2": -1.35, "asymmetry": 0.86}, "O1": {"Vzz_1e21_V_per_m2": -6.97, "asymmetry": 0.35, "Vzz_axis": "at 85° to its shortest bond (to Si)", "isotope": "17O", "quadrupole_coupling_size_MHz": 4.32, "highest_NQR_line_MHz": 1.27}, "O2": {"Vzz_1e21_V_per_m2": 8.9, "asymmetry": 0.45, "Vzz_axis": "at 33° to its shortest bond (to Si)", "isotope": "17O", "quadrupole_coupling_size_MHz": 5.51, "highest_NQR_line_MHz": 1.6}, "O3": {"Vzz_1e21_V_per_m2": -7.36, "asymmetry": 0.93, "Vzz_axis": "at 89° to its shortest bond (to Si)", "isotope": "17O", "quadrupole_coupling_size_MHz": 4.56, "highest_NQR_line_MHz": 1.22}, "O4": {"Vzz_1e21_V_per_m2": -9.15, "asymmetry": 0.5, "Vzz_axis": "at 87° to its shortest bond (to Si)", "isotope": "17O", "quadrupole_coupling_size_MHz": 5.66, "highest_NQR_line_MHz": 1.63}, "O5": {"Vzz_1e21_V_per_m2": 7.65, "asymmetry": 0.63, "Vzz_axis": "at 28° to its shortest bond (to Si)", "isotope": "17O", "quadrupole_coupling_size_MHz": 4.74, "highest_NQR_line_MHz": 1.33}, "O6": {"Vzz_1e21_V_per_m2": -7.63, "asymmetry": 0.83, "Vzz_axis": "at 86° to its shortest bond (to Si)", "isotope": "17O", "quadrupole_coupling_size_MHz": 4.72, "highest_NQR_line_MHz": 1.28}, "O7": {"Vzz_1e21_V_per_m2": 8.74, "asymmetry": 0.53, "Vzz_axis": "at 25° to its shortest bond (to Si)", "isotope": "17O", "quadrupole_coupling_size_MHz": 5.41, "highest_NQR_line_MHz": 1.55}, "O8": {"Vzz_1e21_V_per_m2": 9.44, "asymmetry": 0.24, "Vzz_axis": "at 22° to its shortest bond (to Si)", "isotope": "17O", "quadrupole_coupling_size_MHz": 5.84, "highest_NQR_line_MHz": 1.73}, "O9": {"Vzz_1e21_V_per_m2": 9.06, "asymmetry": 0.32, "Vzz_axis": "at 27° to its shortest bond (to Si)", "isotope": "17O", "quadrupole_coupling_size_MHz": 5.61, "highest_NQR_line_MHz": 1.65}, "O10": {"Vzz_1e21_V_per_m2": 9.35, "asymmetry": 0.28, "Vzz_axis": "at 22° to its shortest bond (to Si)", "isotope": "17O", "quadrupole_coupling_size_MHz": 5.79, "highest_NQR_line_MHz": 1.71}, "O11": {"Vzz_1e21_V_per_m2": -7.23, "asymmetry": 0.76, "Vzz_axis": "at 85° to its shortest bond (to Si)", "isotope": "17O", "quadrupole_coupling_size_MHz": 4.48, "highest_NQR_line_MHz": 1.23}, "O12": {"Vzz_1e21_V_per_m2": 7.24, "asymmetry": 0.81, "Vzz_axis": "at 23° to its shortest bond (to Si)", "isotope": "17O", "quadrupole_coupling_size_MHz": 4.48, "highest_NQR_line_MHz": 1.22}, "O13": {"Vzz_1e21_V_per_m2": 9.26, "asymmetry": 0.32, "Vzz_axis": "at 19° to its shortest bond (to Si)", "isotope": "17O", "quadrupole_coupling_size_MHz": 5.73, "highest_NQR_line_MHz": 1.69}, "O14": {"Vzz_1e21_V_per_m2": -7.99, "asymmetry": 0.78, "Vzz_axis": "at 85° to its shortest bond (to Si)", "isotope": "17O", "quadrupole_coupling_size_MHz": 4.95, "highest_NQR_line_MHz": 1.36}}}, "structure": {"cell": {"a": 6.619, "b": 6.682, "c": 12.804, "alpha": 80.32, "beta": 84.9, "gamma": 82.83}, "sites": [["Sn", "2i", 0.0655, 0.2563, 0.3812], ["Sn", "2i", 0.1563, 0.7422, 0.8592], ["Sn", "2i", 0.3476, 0.5802, 0.15], ["Sn", "2i", 0.4232, 0.8098, 0.36], ["Si", "2i", 0.0593, 0.2151, 0.7022], ["Si", "2i", 0.149, 0.2241, 0.9258], ["Si", "2i", 0.3551, 0.1056, 0.1278], ["Si", "2i", 0.4324, 0.7115, 0.6291], ["O", "2i", 0.0587, 0.5717, 0.2701], ["O", "2i", 0.0718, 0.7474, 0.0114], ["O", "2i", 0.1022, 0.8982, 0.3507], ["O", "2i", 0.1179, 0.0888, 0.8287], ["O", "2i", 0.1473, 0.2275, 0.1794], ["O", "2i", 0.2176, 0.7624, 0.7006], ["O", "2i", 0.2368, 0.4365, 0.8789], ["O", "2i", 0.2718, 0.2228, 0.6328], ["O", "2i", 0.3062, 0.0871, 0.0069], ["O", "2i", 0.3618, 0.714, 0.5128], ["O", "2i", 0.4092, 0.8783, 0.1954], ["O", "2i", 0.4129, 0.1204, 0.3633], ["O", "2i", 0.4554, 0.7641, 0.8727], ["O", "2i", 0.4519, 0.5116, 0.3207]], "relaxed_in": "r²SCAN", "starting_structure": "a calculated one from the Materials Project"}, "ground_state": {"method": "r²SCAN", "program": "dft", "energy_above_hull_meV_per_atom": 88, "magnetic_order": "none"}, "notes_on_the_results": {"notes": ["By Löwdin's projections, O10's p orbital along the axis of Vzz holds 1.56 electrons, and the two across it 1.81 each on average; O13's p orbital along the axis of Vzz holds 1.57 electrons, and the two across it 1.80 each on average; O8's p orbital along the axis of Vzz holds 1.56 electrons, and the two across it 1.81 each on average. These counts move charge from anions to cations, so they compare only between sites with like neighbours, and to about 0.03 electron. In our tests such counts followed large changes of a gradient, but not always those of about 10%.", "Where the asymmetry is near 1, Vzz's sign and axis say little."]}, "run_times": {"this_property": ["r²SCAN single point with electric field gradients (44 atoms, 90 k-points): 27 s on 16 vCPUs (AMD EPYC).", "r²SCAN single point (44 atoms, 90 k-points): 50 s on 16 vCPUs (AMD EPYC).", "Together these used 21 vCPU-minutes."]}}